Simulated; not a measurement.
{"reaction": "GeMe3(NHEt) → GeMe3 + NHEt", "what": "Loss of NHEt from (ethylamino)trimethylgermane as a radical, in the gas", "ligands": {"Me": "methyl", "NHEt": "ethylamido"}, "about": "Each species is calculated as one uncharged molecule in vacuum, in its lowest form found, whatever its form in a real solid, liquid or vapour. Molecules are chosen to fill series, and some have never been made.", "series": ["Loss of NHEt from MMe3(NHEt) as a radical, in the gas", "Loss of X from GeMe3X as a radical, in the gas"], "method": {"program": "The DFT code, in Gaussian basis sets, with all electrons and scalar relativity (X2C).", "structures": "Shapes, conformers and spins were searched with the learned potential OrbMol-v2. The lowest few of each spin were then relaxed in PBE0-D3(BJ), which also gave the harmonic vibrations. That used x2c-TZVPPall on C and H, and the energies' basis on other atoms.", "energies": "Single points on those structures, each with a search for lower electronic states, in x2c-TZVPPall (quadruple zeta from K on) with added diffuse functions, and with no counterpoise correction. Open shells are unrestricted, and so is a singlet where that lowers it. Each species has the spin that is lowest in ωB97M-V, which is the main method. ωB97M(2) is a double hybrid.", "CCSD(T)": "On restricted Hartree–Fock orbitals, in x2c-TZVPPall, plus MP2's change on going to x2c-QZVPPall with added diffuse functions. Hf to Hg instead have cc-pwCVTZ-PP and cc-pwCVQZ-PP, with core potentials. The valence is correlated, with any shells just under it, and the rest is frozen. It isn't extrapolated to a complete basis.", "thermal_terms": "An ideal gas at 1 bar, of rigid rotors with PBE0-D3(BJ)'s unscaled harmonic vibrations. The entropy of modes under about 100 cm⁻¹ is damped by Grimme's formula. Only one conformer counts, so entropies and free energies of floppy molecules are rough. All the methods share these terms, and the spin–orbit shift.", "charges_and_bond_orders": "Intrinsic charges and spin populations come from the DFT code's own form of intrinsic atomic orbitals, and bond orders are Wiberg–Mayer indices in similar orbitals.", "spin_orbit_coupling": "Only degenerate radicals' first-order lowering is counted, from their PBE0 orbitals, or for a free atom from the DFT code's built-in PBE atom."}, "check_against_measurements": "This reaction counts as unchecked, as the check had too few cases like it. On 36 measured main-group bond enthalpies (nearly all to H, halogens or alkyls, and none of them to Ga or In), ωB97M-V is off by a mean of 10 kJ/mol (3.1%), and passes the marks that were set beforehand.", "check_of_the_search": "Of 139 random reactions that were searched again, with 2.5 times the effort and other random starts, 0 of 263 species and 2 of 32 saddles came out over 4 kJ/mol lower. The largest fall in a barrier was 41 kJ/mol (13%). The reaction enthalpies moved by a mean of 0.1 kJ/mol (0.04%). That leaves out 1 whose repeat hadn't ended.", "products_less_reactants": {"enthalpy_at_298_K_kJ_per_mol": {"ωB97M-V": 339.5, "PBE0-D3(BJ)": 326.9, "r²SCAN-D4": 314.4, "ωB97M(2)": 350.0, "CCSD(T)": 348.8}, "agreement": "The 5 values agree on its sign. They span 36 kJ/mol, or 10% of ωB97M-V's.", "its_parts_kJ_per_mol": {"ωB97M-V electronic energy": 353.6, "spin–orbit shift": 0.0, "PBE0-D3(BJ) zero-point energy": -15.7, "heating to 298 K": 1.6}, "PBE0-D3(BJ)_entropy_at_298_K_J_per_mol_K": 175, "ωB97M-V_Gibbs_energy_at_1_bar_kJ_per_mol": {"298 K": 287, "500 K": 250, "700 K": 213}, "D3(BJ)_dispersion's_part_of_PBE0's_value_kJ_per_mol": 12.3}, "the_broken_bond_in_PBE0-D3(BJ)": {"ligand": "NHEt", "distances_Å": {"Ge–N": 1.846}, "bond_order": 0.86, "relaxed_force_constant_N_per_m": 307, "ligand's_intrinsic_charge_e": -0.35, "ligand's_Bader_charge_e": -0.56, "electronic_energy_to_part_the_unrelaxed_fragments_kJ_per_mol": 348, "their_relaxation_afterwards_kJ_per_mol": {"the rest": -1, "the ligand": -7}}, "ceilings_on_the_rate": {"method": "A rough ceiling, as no path was searched: the equilibrium constant, times the rate at which the two products would rejoin if every collision of hard spheres 5 Å across did so, and at most kT/h. A barrier to rejoining, a change of spin or the need to line up makes the real rate lower, perhaps by powers of ten. It's the forward rate alone, in the high-pressure limit, so a small molecule at a reactor's pressure can be far slower, and a surface far faster. The rates aren't checked against measurements, and an error of 10 kJ/mol changes one 8-fold at 300 °C. The methods share their entropies, whose error can be tenfold too, and isn't in the spread.", "200 °C": {"log10_of_the_rate_per_s": {"ωB97M-V": -18.3, "PBE0-D3(BJ)": -16.9, "r²SCAN-D4": -15.6, "ωB97M(2)": -19.5, "CCSD(T)": -19.4}, "spread_across_methods_in_powers_of_ten": 3.9, "in_ωB97M-V": {"set_by": "the products' parting", "ΔH_kJ_per_mol": 338, "log10_of_the_prefactor_of_exp(−ΔH/RT)_per_s": 19.0}}, "300 °C": {"log10_of_the_rate_per_s": {"ωB97M-V": -11.8, "PBE0-D3(BJ)": -10.6, "r²SCAN-D4": -9.5, "ωB97M(2)": -12.7, "CCSD(T)": -12.6}, "spread_across_methods_in_powers_of_ten": 3.2, "in_ωB97M-V": {"set_by": "the products' parting", "ΔH_kJ_per_mol": 337, "log10_of_the_prefactor_of_exp(−ΔH/RT)_per_s": 19.0}}, "400 °C": {"log10_of_the_rate_per_s": {"ωB97M-V": -7.2, "PBE0-D3(BJ)": -6.2, "r²SCAN-D4": -5.2, "ωB97M(2)": -8.0, "CCSD(T)": -7.9}, "spread_across_methods_in_powers_of_ten": 2.8, "in_ωB97M-V": {"set_by": "the products' parting", "ΔH_kJ_per_mol": 336, "log10_of_the_prefactor_of_exp(−ΔH/RT)_per_s": 18.9}}}, "species": [{"species": "GeMe3(NHEt)", "name": "(ethylamino)trimethylgermane", "formula": "C5H15GeN", "spin": "singlet", "starts_relaxed": {"by the learned potential": 32, "by DFT, until clearly higher": 3}, "in_PBE0-D3(BJ)": {"bonds_to_the_centre": [{"ligand": "Me", "count": 2, "distances_Å": {"Ge–C": 1.944}, "bond_order": 0.91, "relaxed_force_constant_N_per_m": 264, "ligand's_intrinsic_charge_e": -0.25}, {"ligand": "Me", "count": 1, "distances_Å": {"Ge–C": 1.955}, "bond_order": 0.86, "relaxed_force_constant_N_per_m": 249, "ligand's_intrinsic_charge_e": -0.27}, {"ligand": "NHEt", "count": 1, "distances_Å": {"Ge–N": 1.846}, "bond_order": 0.86, "relaxed_force_constant_N_per_m": 307, "ligand's_intrinsic_charge_e": -0.35}], "angles_degrees": {"C–Ge–C": [110, 111, 112], "C–Ge–N": [106, 107, 112]}, "centre's_charge_e": {"intrinsic": 1.12, "Bader": 1.76}, "dipole_moment_D": 0.77, "highest_filled_level_eV": -6.25, "orbital_gap_eV": 5.97, "zero_point_energy_kJ_per_mol": 504.9, "entropy_at_298_K_J_per_mol_K": 456, "strongest_harmonic_infrared_bands_[cm⁻¹,km/mol]": [[552, 62], [836, 148], [1154, 88], [2953, 72], [3144, 43]], "atoms_Å": "Ge 0.000 0.000 0.000; C -1.848 0.427 -0.428; H -2.522 -0.147 0.209; H -2.062 0.187 -1.470; H -2.043 1.489 -0.274; C 1.225 1.045 -1.109; H 1.107 0.780 -2.161; H 2.260 0.853 -0.822; H 1.027 2.112 -0.997; C 0.375 -1.896 -0.221; H -0.285 -2.482 0.419; H 0.218 -2.195 -1.258; H 1.408 -2.121 0.045; C 1.447 0.365 3.908; C 1.518 0.300 2.394; N 0.200 0.379 1.796; H 1.009 1.312 4.234; H 0.825 -0.443 4.296; H 2.442 0.288 4.354; H 1.967 -0.654 2.099; H 2.205 1.083 2.034; H -0.270 1.233 2.067"}}, {"species": "GeMe3", "name": "trimethylgermanium", "formula": "C3H9Ge", "spin": "doublet", "⟨S²⟩_in_ωB97M-V": 0.751, "starts_relaxed": {"by the learned potential": 16, "by DFT, until clearly higher": 1}, "in_PBE0-D3(BJ)": {"bonds_to_the_centre": [{"ligand": "Me", "count": 3, "distances_Å": {"Ge–C": 1.962}, "bond_order": 0.94, "relaxed_force_constant_N_per_m": 238, "ligand's_intrinsic_charge_e": -0.24}], "angles_degrees": {"C–Ge–C": [110]}, "centre's_charge_e": {"intrinsic": 0.71, "Bader": 1.12}, "centre's_intrinsic_spin_population": 0.85, "dipole_moment_D": 0.63, "highest_filled_level_eV": -5.24, "orbital_gap_eV": 3.33, "zero_point_energy_kJ_per_mol": 285.1, "entropy_at_298_K_J_per_mol_K": 354, "strongest_harmonic_infrared_bands_[cm⁻¹,km/mol]": [[592, 64], [840, 120], [3043, 33], [3132, 24], [3158, 20]], "atoms_Å": "Ge 0.000 0.000 0.000; C 1.305 0.403 -1.408; H 0.815 0.469 -2.379; H 1.784 1.363 -1.193; H 2.074 -0.368 -1.454; C -1.364 1.409 0.058; H -0.885 2.368 0.274; H -2.096 1.201 0.838; H -1.881 1.484 -0.898; C 0.912 -0.106 1.733; H 1.391 0.853 1.950; H 1.676 -0.882 1.718; H 0.201 -0.328 2.529"}}, {"species": "NHEt", "name": "ethylaminyl radical", "formula": "C2H6N", "smiles": "CC[NH]", "spin": "doublet", "⟨S²⟩_in_ωB97M-V": 0.754}], "run_times": ["search over shapes, conformers and spins, with the learned potential OrbMol-v2, 3 runs (9 to 22 atoms): 15 to 158 s each on 4 vCPUs (AMD EPYC, Intel Xeon).", "PBE0-D3(BJ) relaxations and vibrations, in the DFT code (22 atoms): 289 s on 8 vCPUs (AMD EPYC).", "single points in four functionals, with PBE0's charges and bond orders, in the DFT code (22 atoms): 130 s on 8 vCPUs (AMD EPYC).", "PBE0-D3(BJ) relaxations and vibrations, in the DFT code, 2 runs (9 to 13 atoms): 27 to 67 s each on 4 vCPUs (AMD EPYC).", "single points in four functionals, with PBE0's charges and bond orders, in the DFT code, 2 runs (9 to 13 atoms): 35 to 63 s each on 4 vCPUs (AMD EPYC).", "CCSD(T) in a triple-zeta basis, and MP2 in a quadruple-zeta one, in the DFT code (22 atoms): 308 s on 32 vCPUs (AMD EPYC).", "CCSD(T) in a triple-zeta basis, and MP2 in a quadruple-zeta one, in the DFT code (13 atoms): 96 s on 16 vCPUs (AMD EPYC).", "CCSD(T) in a triple-zeta basis, and MP2 in a quadruple-zeta one, in the DFT code (9 atoms): 43 s on 8 vCPUs (AMD EPYC).", "PBE0-D3(BJ) single points of the two unrelaxed fragments, in the DFT code (13 atoms): 11 s on 4 vCPUs (AMD EPYC)."]}